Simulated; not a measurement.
{"formula": "Zr4Cr4Si7", "space_group": "I4/mmm", "property": "surface energy and work function", "of": {"face": "(2 1 0)", "terminations": ["Zr (out of ZrSi), with ZrSi2 at 0.15 Å beneath it as cut", "Si (out of ZrSi), with ZrCr2 at 0.16 Å beneath it as cut"]}, "method": {"name": "r²SCAN on a slab", "program": "dft", "known_error": "In our r²SCAN tests on four faces of Fe and Ni, work functions were 0.25 to 1.0 eV too low, and Fe's mean surface energy matched measurement; other magnets' are untested."}, "notes": ["The slab was started in the crystal's magnetic order, and no other was tried at the face.", "The surface stress is rough: in our test on one face of a metal, it went from 0.8 to 1.9 N/m with the mesh and the thickness.", "The moments are sizes, for each element's outermost atoms, however deep those lie. Each is within a sphere whose radius is about 0.4 of its atom's shortest bond, so a change in that bond at the face changes the value by that alone.", "The cut shares one plane's atoms unevenly between the two sides, and a face that ends in a whole plane can have very different values.", "The cut breaks 17.6 Zr–Si (2.73 to 2.99 Å), 13.0 Cr–Si (2.47 to 2.51 Å), 10.4 Zr–Cr (3.16 Å), 10.4 Zr–Zr (3.24 to 3.68 Å) and 0.7 Si–Si (2.37 Å) bonds per nm², for the two new faces together.", "The slab's two sides differ, so its energy and stress are their means, and any pair of numbers is in the order of the terminations.", "The slab is bare and stoichiometric. A learned potential (PET-OMat) chose its cut and starting positions, from which r²SCAN relaxed it, with its middle held. A reconstruction may have been missed, and no other thickness was tried.", "The remaining notes are on the crystal's structure and ground state.", "r²SCAN puts the magnetic metals Cr, Fe and Co too low in energy beside many of their compounds, so one that has been made can seem unstable, most of all where that element is among its competing phases.", "r²SCAN can give a metal moments that are too large, or that the real one lacks, and can choose the wrong order."], "caution": "Some of these results are doubtful; see the notes after them.", "structure": {"cell": {"a": 13.378, "c": 5.129}, "sites": [["Zr", "8h", 0.3636, 0.3636, 0], ["Zr", "8i", 0.1944, 0, 0], ["Cr", "16k", 0.1479, 0.6479, 0.25], ["Si", "4e", 0, 0, 0.2494], ["Si", "8h", 0.2056, 0.2056, 0], ["Si", "8i", 0.4113, 0, 0], ["Si", "8j", 0.2115, 0.5, 0]], "relaxed_in": "r²SCAN", "starting_structure": "a calculated one from the Materials Cloud three-dimensional crystals database, as copied in the data set Massive Atomic Diversity", "slab": {"atoms": 120, "thickness_A": 12.0, "surface_cell": {"a": 5.13, "b": 29.91, "gamma": 90.0}}}, "values": {"mean_surface_energy_J_per_m2": 2.21, "work_function_eV": [4.09, 4.03], "mean_tensile_surface_stress_averaged_over_directions_N_per_m": 0.3, "outer_atoms_move_out_from_slab_middle_A": [{"Zr": -0.25}, {"Si": -0.12}], "moment_within_spheres_of_topmost_atoms_μB": [{"Cr": 3.23}, {"Cr": 3.03}], "their_moment_within_spheres_in_the_crystal_μB": [{"Cr": 2.01}, {"Cr": 2.01}]}, "ground_state": {"method": "r²SCAN", "program": "dft", "energy_above_hull_meV_per_atom": 26, "magnetic_order": "antiferromagnetic"}, "notes_on_the_results": {"notes": ["Relaxing moves Si atoms by up to 1.1 Å, so the values are of a face that has rearranged, and may no longer end as it was cut.", "Another cut of this face, which the learned potential puts about as low or lower, wasn't calculated to the end or failed a check."]}, "run_times": {"this_property": ["The learned potential PET-OMat, first guess at the structure, which DFT may not use (60 atoms): 9 s on 4 vCPUs (Intel Xeon).", "The learned potential PET-OMat, screening and relaxations of candidate slabs, 6 runs: from 8 s (at most 96 atoms) to 2.1 min (at most 159 atoms, 2 faces) on 16 vCPUs (AMD EPYC), summing to 7.1 min.", "r²SCAN relaxation in a fixed cell, 2 runs (spin-polarised, cell with vacuum): 3.9 min (60 atoms, 24 k-points, 6 steps) and 7.4 min (120 atoms, 16 k-points, 5 steps) on 16 vCPUs (AMD EPYC).", "r²SCAN relaxation in a fixed cell, 2 runs (120 atoms, 16 k-points, spin-polarised, cell with vacuum): 14 min (8 steps) and 26 min (12 steps) on 32 vCPUs (AMD EPYC).", "r²SCAN single point, 6 runs (spin-polarised): from 2.6 min (60 atoms, 275 k-points) to 13 min (120 atoms, 22 k-points, cell with vacuum) on 16 vCPUs, summing to 34 min.", "r²SCAN single point (120 atoms, 22 k-points, spin-polarised, cell with vacuum): 8.8 min on 32 vCPUs (AMD EPYC).", "Together these used 40 vCPU-hours.", "These runs were for 4 cuts of its faces together."]}}